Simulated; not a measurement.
{"formula": "Cu7Zn4Al", "space_group": "P-1", "property": "relaxed structure and formation energy", "method": {"name": "r²SCAN", "program": "dft", "known_error": "On alloys and other crystals with few anions or none in our tests, it missed measured formation enthalpies by 0.05 eV per atom and volumes by 1.5% on average. Its competing phases and elements may have used any of our builds. Put on one zero, their energies agreed within 0.13 meV per atom in nine of ten, but about one magnetic run in fifty ended in another state."}, "notes": ["A learned potential took the relaxation's first steps, and DFT finished it. No distortion of lower symmetry was looked for, except any that an order of spins or orbitals brings, so the crystal may be unstable against one.", "The hull is built from a list of measured and predicted phases of these elements, in the same method. Most of those were relaxed by a learned potential and then loosely by DFT, which in a few left the potential's cell as it was.", "In our tests the cohesive energies of 22 transition metals missed by 0.4 eV per atom on average, and a compound carries its elements' errors in proportion.", "The states at the Fermi level are averaged over about 0.1 eV.", "A label such as Cu1 counts that element's sites, in the structure's order.", "The formation energy is relative to fcc Cu, hcp Zn and fcc Al.", "Our list of phases has no other structure of this formula, so none was compared."], "values": {"formation_energy_eV_per_atom": -0.12, "energy_above_hull_meV_per_atom": 20, "cohesive_energy_eV_per_atom": 3.18, "band_gap_eV": 0.0, "states_at_fermi_level_per_eV_per_atom": 0.26, "unenhanced_sommerfeld_coefficient_mJ_per_K2_per_mol_of_atoms": 0.61, "density_g_per_cm3": 8.23, "volume_Å3_per_atom": 12.34, "magnetic_order": "none", "dimensions_of_bonding": 3, "is_polar": false, "nearest_neighbours_Å": {"Cu–Zn": 2.52, "Cu–Al": 2.55}, "neighbours": {"Cu1": "4 Zn (2 at 2.52 and 2 at 2.60 Å), 2 Al at 2.55 Å and 6 Cu (2 at 2.59 and 4 at 2.65 Å) [cuboctahedron]", "Cu2": "5 Zn at 2.54 to 2.60 Å, 6 Cu at 2.56 to 2.68 Å and 1 Al at 2.56 Å [anticuboctahedron]", "Cu3": "6 Zn at 2.54 to 2.64 Å, 5 Cu at 2.55 to 2.65 Å and 1 Al at 2.56 Å [anticuboctahedron]", "Cu4": "3 Zn (1 at 2.52, 1 at 2.56 and 1 at 2.65 Å), 7 Cu at 2.53 to 2.68 Å and 2 Al at 2.59 and 2.62 Å [cuboctahedron]", "Zn1": "8 Cu at 2.52 to 2.65 Å and 4 Zn at 2.59 to 2.70 Å [anticuboctahedron]", "Zn2": "8 Cu at 2.54 to 2.60 Å, 3 Zn (1 at 2.59, 1 at 2.66 and 1 at 2.70 Å) and 1 Al at 2.68 Å [anticuboctahedron]", "Al": "10 Cu at 2.55 to 2.62 Å and 2 Zn at 2.68 Å [cuboctahedron]"}, "lowest_mixture_of_other_formulas": [{"formula": "Cu5Zn8", "space_group": "I-43m", "share_of_atoms": 0.475, "formation_energy_eV_per_atom": -0.126, "structure_is_from": "the Materials Project"}, {"formula": "Cu10Al3", "space_group": "P6_3/m", "share_of_atoms": 0.361, "formation_energy_eV_per_atom": -0.188, "structure_is_by_analogy": true}, {"formula": "Cu3Zn", "space_group": "Pm-3m", "share_of_atoms": 0.164, "formation_energy_eV_per_atom": -0.076, "structure_is_by_analogy": true}], "energy_above_that_mixture_meV_per_atom": 20}, "structure": {"cell": {"a": 4.558, "b": 5.107, "c": 6.515, "alpha": 92.64, "beta": 102.21, "gamma": 88.68}, "sites": [["Cu", "1a", 0, 0, 0], ["Cu", "2i", 0.21, 0.5091, 0.6652], ["Cu", "2i", 0.285, 0.7456, 0.331], ["Cu", "2i", 0.5018, 0.2524, 1.0002], ["Zn", "2i", 0.2159, 1.0125, 0.6746], ["Zn", "2i", 0.2942, 0.2491, 0.3355], ["Al", "1c", 0, 0.5, 0]], "relaxed_in": "r²SCAN", "before_relaxation": {"source": "a calculated one from the Alexandria database", "space_group": "P-1", "cell": {"a": 4.608, "b": 5.191, "c": 6.632, "alpha": 90.86, "beta": 102.76, "gamma": 91.23}, "sites": [["Cu", "1a", 0, 0, 0], ["Cu", "2i", 0.2086, 0.494, 0.6663], ["Cu", "2i", 0.2813, 0.7603, 0.3284], ["Cu", "2i", 0.4995, 0.2534, 0.9996], ["Zn", "2i", 0.2178, 0.996, 0.6751], ["Zn", "2i", 0.2966, 0.2636, 0.3386], ["Al", "1c", 0, 0.5, 0]]}}, "notes_on_the_results": {"notes": ["The relaxed crystal is itself among the listed phases, one from Alexandria.", "No lower state came from starting with parallel spins."]}, "run_times": {"relaxation_and_ground_state": ["The learned potential PET-MAD, first guess at the structure, which DFT may not use (12 atoms): 15 s on 4 vCPUs (AMD EPYC).", "r²SCAN single point (12 atoms, 60 k-points, spin-polarised): 24 s on 4 vCPUs (AMD EPYC).", "r²SCAN single point, 4 runs (12 atoms): from 10 s (240 k-points, light settings) to 24 s (616 k-points) on 16 vCPUs (AMD EPYC), summing to 62 s.", "r²SCAN relaxation, 2 runs (12 atoms): 25 s (240 k-points, 6 steps) and 58 s (616 k-points, 9 steps) on 16 vCPUs (AMD EPYC).", "r²SCAN single point with band energies (12 atoms, 320 k-points, bands at 754 k-points): 28 s on 16 vCPUs (AMD EPYC).", "Together these used 49 vCPU-minutes."]}}